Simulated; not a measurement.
{"formula": "PbO2", "space_group": "P4_2/mnm", "property": "Seebeck coefficient against doping and temperature", "of": {"carriers": "holes"}, "method": {"name": "Boltzmann equation at a constant relaxation time, on HSE06's bands with spin–orbit coupling, as our own script fitted them to its levels and r²SCAN's", "program": "The DFT code and BoltzTraP2 26.3.1", "known_error": "In our tests on five undoped semimetals at 300 K, it had the wrong sign in two, and missed the measured coefficients by 8 to 79 μV/K, while it gave another, Fe₂VAl, a false gap of about 1 eV. In our tests on 16 doped crystals with gaps under 1 eV in r²SCAN, it missed 66 measured coefficients by 20 μV/K in the median, and nine in ten by under 70."}, "notes": ["BoltzTraP2 interpolated the bands from 551 k-points that symmetry leaves distinct, and misses further points near the edges by about 3 meV.", "The undoped values hang on the gap, and the coefficient above all on the assumption that electrons and holes have the same relaxation time.", "Each mass is that of one parabolic band with as many holes and the same conductivity or Seebeck coefficient. Those are of the holes alone, and count the undoped crystal's own among them.", "The values without an axis are for grains of all orientations side by side.", "While one sign of carrier conducts, the coefficient depends on how the relaxation time changes with energy, and not on its length. The second set of values has scattering in proportion to the density of states, which in doped crystals missed measurements by more, nearly always falling short, and sometimes had the wrong sign.", "Doping only moves the Fermi level in the static crystal's bands, which is crude at 10²¹ per cm³. Phonon drag and polarons are left out, and whether the crystal can be so doped or so heated isn't calculated."], "caution": "Some of these results are doubtful; see the notes after them.", "values": {"seebeck_coefficient_microvolt_per_K": null}, "structure": {"cell": {"a": 4.985, "c": 3.405}, "sites": [["Pb", "2a", 0, 0, 0], ["O", "4f", 0.3073, 0.3073, 0]], "relaxed_in": "r²SCAN", "starting_structure": "a measured one from the Crystallography Open Database"}, "ground_state": {"method": "r²SCAN", "program": "dft", "energy_above_hull_meV_per_atom": 0, "magnetic_order": "none"}, "notes_on_the_results": {"notes": ["The fit to HSE06's levels misses by more than our check allows. So the figures are only a guide, and aren't counted as this crystal's values.", "The bands are r²SCAN's, corrected by a fit to HSE06's own levels at 93 k-points. Near the edges the fit misses a point that is left out of it by about 33 meV, on average.", "The bands have a gap of 0.04 eV, against next to no gap or overlap in r²SCAN with spin–orbit coupling. A narrow gap or an overlap can change much with the method, and these results with it.", "Within 0.3 eV of their top, the valence bands have maxima at R (2 valleys, shared by 2 bands) and at a point near k = (0, 0, 0.04) (2 valleys, 0.09 eV lower). Here k is in the reciprocal axes of the conventional cell. Near the valence band's top the fit misses one of HSE06's own levels by 50 meV, so a valley there may be only the fit's, and the holes' masses and coefficients may be well off. Valleys with a barrier of under 15 meV between them count as one.", "If the real crystal has a gap, even HSE06 may leave it too narrow or closed, since the structure was relaxed without one, which can move the bonds that set it.", "The undoped crystal's own electrons and holes change the coefficient by 10 μV/K or more up to 10²⁰ per cm³ at 300 K, up to 10²⁰ at 600 K and up to 10²¹ at 900 K, and the second set's often at heavier doping and lower temperature too. Those values, of which some even have their sign reversed, hang on the gap, and on giving electrons and holes the same relaxation time.", "The highest power factor is sought among the dopings of 10¹⁷ to 10²¹ per cm³ that give the coefficient the carriers' own sign, and leave the Fermi level within 0.5 eV of the gap. At 300, 600 and 900 K it is still rising at one of those limits.", "The remaining notes are on the crystal's structure and ground state.", "The ground state's bands, in r²SCAN, touch or overlap only slightly, and that functional can close a real gap."]}, "run_times": {"this_property": ["r²SCAN+SOC single point with band energies, 8 runs (6 atoms, 588 k-points): from 11 s (bands at 20 k-points) to 28 s (bands at 162 k-points) on 16 vCPUs, summing to 2.4 min.", "Gaussian-process model of a hybrid's correction to the bands, 5 runs: 3 to 4 s each on 4 vCPUs (Intel Xeon), summing to 17 s.", "HSE06+SOC single point with band energies, 4 runs (6 atoms, 108 k-points, light settings): from 3.5 min (bands at 17 k-points) to 4.9 min (bands at 22 k-points) on 16 vCPUs, summing to 16 min.", "BoltzTraP2, band interpolation and Boltzmann transport (6 atoms, 7 bands, 551 irreducible k-points): 30 s on 4 vCPUs (Intel Xeon).", "BoltzTraP2, band interpolation and search for valleys (6 atoms, 7 bands, 551 irreducible k-points): 24 s on 4 vCPUs (Intel Xeon).", "Together these used 5.0 vCPU-hours."]}}